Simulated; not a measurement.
{"material": "amorphous SiO₂/largely crystalline HfO₂ with an oxide layer of 75% Sn and 25% Sc", "family": "dipole layers between amorphous silica and largely crystalline hafnia", "design": {"dopant": "Sc", "codopant": "Sn", "share": 75}, "added_cations_1e14_per_cm2": {"Sc": 1.81, "Sn": 5.44}, "method": "Learned potentials made this structure. NEP89 quenched the two films, and PET-MAD relaxed them, and then, with every mass set to 25 u, melted the middle of the stack at 5000 K, held it at 3200 K for 4.5 ps, cooled it to 1400 K in 9 ps and then to 100 K, and relaxed it. r²SCAN at 500 eV (PAW, Γ point, dipole correction) then relaxed it for up to 12 steps, towards 0.12 eV/Å. Atoms tagged 0 stayed where the potentials put them, and those tagged 2 moved as one body. The undoped stacks' and crystalline oxides' values were calculated beforehand in the DFT code, with the same PAW files. A threshold shift is the vacuum step of a blank, which is the same stack with a layer of HfO₂, less this stack's.", "check_against_measurements": "This method missed its check: for six elements, differences between mean shifts were 0.32 V off, where 0.25 was allowed and predicting no change gives 0.44. That supports a large change's direction, and not its size. The other quantities are unchecked. Measured with Sc alone, in other stacks: −0.05 V for a whole film of its oxide, with fixed charge taken out (Adachi et al., ECS Transactions 11(4), 157, 2007). No measured shift was compared for Sn.", "limits": "There is no silicon channel, gate metal or fixed charge, and the layer was put at the interface by hand. The potentials have no explicit long-range electrostatics. PET-MAD's energies favour large dipoles more than r²SCAN's do, so it probably exaggerates differences between layers. The slab's free faces can set its gap. The melt's height is fixed by an assumed volume for each oxide, which the added thickness mostly repeats.", "note": "This is one small glass. Its step scatters from glass to glass by 0.6 to 1.2 V, depending on the layer, so only the mean of many is a prediction. A state's shares are as the DFT code divides it among the atoms, and another division would give other shares.", "zero_of_the_shifts": "The blank only adds HfO₂ to HfO₂, which should shift nothing, yet its vacuum step lies 0.26 ± 0.05 V from that of the stack with no layer, for an unknown cause. So the zero of these shifts is unsure by about that much, and those from the blank were mostly more negative than the measured ones. This layer's mean shift is negative from the blank and positive from the stack with no layer, so the calculation doesn't show which way it moves a threshold.", "threshold_shift_of_all_cells_V": {"mean": -0.063, "standard_error": 0.071, "cells": 120, "mean_from_the_stack_with_no_layer": 0.221}, "r2SCAN": {"vacuum_step_hafnia_less_silica_eV": -1.818, "slab_gap_eV": 3.16, "highest_filled_state_shares": {"O": 0.96, "Si": 0.0, "Hf": 0.02, "Sn": 0.02, "Sc": 0.0}, "lowest_empty_state_shares": {"O": 0.6, "Si": 0.03, "Hf": 0.03, "Sn": 0.31, "Sc": 0.03}, "threshold_shift_V": 0.396, "largest_force_left_eV_per_angstrom": 0.089, "dopants": {"Sc": {"effective_coordination_number": 4.06, "oxygen_bond_angstrom": 2.067, "share_of_its_oxygens_on_Si": 0.1, "share_of_its_oxygens_on_Hf": 0.9}, "Sn": {"effective_coordination_number": 4.69, "oxygen_bond_angstrom": 2.015, "share_of_its_oxygens_on_Si": 0.42, "share_of_its_oxygens_on_Hf": 0.58}}, "Si_O_Si_bridges": 41, "oxygens_on_one_Si": 14, "O_O_bonds": 0}, "structure_from_the_learned_potentials": {"cell_angstrom": [10.5, 10.5, 29.0], "elements": "O O Si O O O O O O Si Si O Si Si Si O O O Si O O O Si O O O Si Si O O Si O O O Si O Si O O Si O O O O O Si O Si O Si Si O O Si Si Si O O O O O Si O O O O Si Si O O O O Hf Hf O Hf O O Hf O Hf O O Hf Hf O Hf O Hf O O O O O O Hf O O O O O Hf O Hf O O Hf Hf O O Hf O O O O O O O O O Hf O O O O Hf O O Hf Hf Hf O O Hf O Hf Hf O O O O O Hf O O Sn O O O O O O O O Sn O Sn O Sn O Sn Sc Sn O Sc O O", "tags": "10000100011111010100010000011110100100011101110110011100100100010010101011121212111122212122221111112211112121212221212212112212111122222222112211111111111111111111111", "positions_angstrom": [[5.077, 4.352, 10.01], [2.27, 1.735, 8.258], [4.449, 5.534, 6.06], [8.019, 7.15, 5.067], [8.524, 3.012, 6.292], [9.608, 4.441, 10.997], [5.318, 6.712, 5.319], [0.569, 9.319, 8.507], [6.514, 10.289, 7.558], [2.481, 9.969, 11.857], [4.259, 4.435, 13.949], [5.572, 8.689, 9.394], [1.949, 1.756, 9.866], [0.512, 7.582, 11.92], [6.81, 8.898, 8.375], [7.325, 9.859, 11.628], [5.598, 1.404, 5.694], [8.313, 9.038, 9.002], [6.651, 0.181, 5.959], [6.735, 7.722, 7.265], [9.37, 0.597, 7.711], [1.472, 8.815, 12.41], [8.494, 4.187, 7.404], [1.124, 5.967, 8.183], [9.398, 8.479, 6.758], [2.342, 7.92, 7.036], [1.857, 1.486, 6.67], [9.621, 3.17, 10.006], [3.788, 9.272, 11.179], [0.72, 6.302, 12.866], [8.526, 9.23, 12.518], [7.057, 4.287, 8.105], [0.403, 5.625, 15.583], [2.818, 5.676, 5.966], [5.484, 4.293, 8.449], [8.366, 2.446, 13.285], [4.62, 2.615, 6.192], [8.17, 0.663, 5.523], [8.886, 5.684, 6.988], [3.975, 8.774, 9.645], [9.484, 8.124, 11.864], [3.277, 7.313, 9.46], [1.88, 10.378, 6.438], [3.912, 4.297, 12.384], [0.542, 2.441, 10.152], [1.959, 6.347, 9.565], [4.791, 5.529, 7.655], [3.056, 2.614, 16.158], [6.232, 7.769, 15.855], [1.972, 9.331, 7.671], [1.638, 6.504, 6.716], [8.373, 2.149, 10.28], [0.873, 7.157, 10.413], [3.685, 4.05, 10.809], [9.27, 1.555, 6.388], [6.573, 7.714, 5.645], [2.483, 5.001, 10.274], [0.367, 1.914, 6.111], [4.869, 4.063, 5.46], [2.89, 0.327, 13.187], [4.868, 2.918, 7.794], [9.285, 6.987, 6.106], [3.149, 9.836, 8.663], [9.571, 2.717, 15.603], [9.59, 3.572, 8.432], [6.321, 9.27, 5.173], [7.613, 8.438, 15.386], [9.541, 9.507, 8.014], [1.803, 0.372, 10.712], [3.066, 2.214, 5.872], [3.188, 2.542, 10.559], [0.346, 6.641, 5.714], [4.856, 5.662, 19.471], [4.684, 7.937, 17.043], [10.14, 6.095, 20.367], [3.157, 0.753, 22.396], [4.21, 2.004, 17.125], [8.407, 9.845, 21.917], [4.632, 9.373, 19.886], [6.656, 7.44, 23.93], [1.351, 0.006, 19.521], [7.835, 8.519, 13.81], [8.514, 6.611, 18.527], [8.55, 4.85, 19.737], [10.156, 6.001, 22.407], [3.153, 4.627, 23.88], [8.41, 3.336, 23.503], [4.876, 9.91, 17.888], [4.908, 8.588, 23.501], [4.9, 3.723, 19.255], [1.408, 7.117, 22.114], [4.905, 1.872, 22.11], [4.907, 7.119, 22.112], [3.155, 9.877, 23.864], [6.642, 1.558, 17.954], [8.239, 1.078, 19.393], [1.05, 9.785, 17.548], [5.362, 7.709, 19.06], [6.31, 0.585, 20.226], [1.066, 6.614, 17.886], [10.155, 7.439, 23.93], [3.157, 6.0, 22.407], [3.437, 0.686, 20.092], [0.308, 2.739, 17.297], [1.887, 1.53, 15.897], [10.082, 0.727, 20.3], [6.656, 6.003, 22.404], [4.937, 1.864, 19.073], [10.161, 2.187, 23.923], [8.978, 7.901, 16.146], [8.407, 8.591, 23.502], [0.134, 8.662, 19.798], [8.412, 4.595, 21.924], [1.411, 1.871, 22.105], [1.402, 9.843, 21.916], [1.414, 1.772, 18.619], [6.659, 9.883, 23.873], [2.764, 8.737, 19.626], [4.912, 9.844, 21.918], [10.162, 4.629, 23.881], [9.589, 9.826, 17.014], [3.157, 2.183, 23.93], [4.07, 6.086, 17.57], [3.732, 2.911, 14.632], [4.902, 4.593, 21.924], [4.906, 3.336, 23.505], [7.833, 4.837, 16.468], [6.657, 4.63, 23.875], [7.582, 3.764, 14.838], [2.228, 5.984, 16.268], [1.391, 7.095, 19.721], [3.11, 6.076, 20.29], [8.405, 7.12, 22.112], [10.159, 0.752, 22.397], [6.657, 2.19, 23.926], [1.407, 8.587, 23.501], [6.657, 0.754, 22.398], [3.159, 7.437, 23.933], [10.156, 9.881, 23.872], [8.408, 1.871, 22.11], [6.759, 5.772, 20.281], [0.709, 2.929, 13.225], [1.41, 3.336, 23.503], [1.407, 4.592, 21.922], [5.816, 4.486, 14.221], [5.923, 0.601, 16.414], [5.602, 1.641, 12.07], [8.62, 5.084, 13.846], [7.621, 9.994, 15.976], [9.419, 1.2, 17.691], [9.961, 4.304, 18.175], [8.033, 2.999, 19.631], [6.272, 1.836, 14.897], [0.062, 10.34, 15.198], [9.437, 5.928, 16.865], [8.347, 9.539, 18.667], [7.562, 1.33, 11.84], [4.434, 10.37, 15.246], [4.655, 1.186, 13.698], [3.365, 5.514, 14.693], [10.212, 4.613, 12.87], [2.048, 9.999, 15.728], [10.076, 1.524, 14.073], [9.368, 0.135, 12.76], [8.783, 8.059, 19.913], [2.228, 3.874, 16.755], [2.896, 8.062, 16.112]]}, "structure_after_r2SCAN": {"cell_angstrom": [10.5, 10.5, 29.0], "elements": "O O Si O O O O O O Si Si O Si Si Si O O O Si O O O Si O O O Si Si O O Si O O O Si O Si O O Si O O O O O Si O Si O Si Si O O Si Si Si O O O O O Si O O O O Si Si O O O O Hf Hf O Hf O O Hf O Hf O O Hf Hf O Hf O Hf O O O O O O Hf O O O O O Hf O Hf O O Hf Hf O O Hf O O O O O O O O O Hf O O O O Hf O O Hf Hf Hf O O Hf O Hf Hf O O O O O Hf O O Sn O O O O O O O O Sn O Sn O Sn O Sn Sc Sn O Sc O O", "tags": "10000100011111010100010000011110100100011101110110011100100100010010101011121212111122212122221111112211112121212221212212112212111122222222112211111111111111111111111", "positions_angstrom": [[5.071, 4.373, 10.009], [2.27, 1.735, 8.258], [4.449, 5.534, 6.06], [8.019, 7.15, 5.067], [8.524, 3.012, 6.292], [9.638, 4.507, 10.968], [5.318, 6.712, 5.319], [0.569, 9.319, 8.507], [6.514, 10.289, 7.558], [2.516, 10.026, 11.86], [4.262, 4.571, 13.942], [5.575, 8.691, 9.397], [1.955, 1.788, 9.864], [0.542, 7.664, 11.917], [6.81, 8.898, 8.375], [7.37, 9.954, 11.623], [5.598, 1.404, 5.694], [8.314, 9.035, 9.001], [6.651, 0.181, 5.959], [6.735, 7.722, 7.265], [9.37, 0.597, 7.711], [1.507, 8.881, 12.425], [8.494, 4.187, 7.404], [1.124, 5.967, 8.183], [9.398, 8.479, 6.758], [2.342, 7.92, 7.036], [1.857, 1.486, 6.67], [9.636, 3.211, 10.006], [3.803, 9.302, 11.181], [0.76, 6.376, 12.852], [8.565, 9.336, 12.53], [7.057, 4.287, 8.105], [0.432, 5.865, 15.597], [2.818, 5.676, 5.966], [5.484, 4.293, 8.449], [8.366, 2.542, 13.299], [4.62, 2.615, 6.192], [8.17, 0.663, 5.523], [8.886, 5.684, 6.988], [3.979, 8.788, 9.647], [9.518, 8.216, 11.896], [3.278, 7.328, 9.467], [1.88, 10.378, 6.438], [3.911, 4.353, 12.387], [0.546, 2.466, 10.166], [1.95, 6.379, 9.568], [4.791, 5.529, 7.655], [3.079, 2.787, 16.189], [6.248, 7.956, 15.886], [1.972, 9.331, 7.671], [1.638, 6.504, 6.716], [8.367, 2.227, 10.3], [0.874, 7.219, 10.408], [3.678, 4.095, 10.811], [9.27, 1.555, 6.388], [6.573, 7.714, 5.645], [2.464, 5.039, 10.298], [0.367, 1.914, 6.111], [4.869, 4.063, 5.46], [2.927, 0.414, 13.173], [4.868, 2.918, 7.794], [9.285, 6.987, 6.106], [3.149, 9.836, 8.663], [9.593, 2.858, 15.614], [9.59, 3.572, 8.432], [6.321, 9.27, 5.173], [7.634, 8.613, 15.408], [9.541, 9.507, 8.014], [1.82, 0.406, 10.712], [3.066, 2.214, 5.872], [3.185, 2.585, 10.56], [0.346, 6.641, 5.714], [4.886, 5.852, 19.507], [4.72, 8.114, 17.093], [10.171, 6.278, 20.397], [3.189, 0.943, 22.431], [4.242, 2.212, 17.165], [8.439, 10.035, 21.952], [4.66, 9.575, 19.923], [6.688, 7.63, 23.966], [1.384, 0.183, 19.554], [7.86, 8.657, 13.834], [8.554, 6.763, 18.526], [8.582, 5.018, 19.766], [10.189, 6.191, 22.442], [3.185, 4.817, 23.916], [8.442, 3.526, 23.539], [4.894, 10.08, 17.904], [4.94, 8.778, 23.536], [4.952, 3.916, 19.293], [1.44, 7.307, 22.15], [4.938, 2.061, 22.146], [4.939, 7.309, 22.148], [3.187, 10.067, 23.899], [6.678, 1.716, 17.975], [8.285, 1.239, 19.425], [1.073, 9.952, 17.58], [5.386, 7.902, 19.126], [6.345, 0.772, 20.264], [1.177, 6.745, 17.945], [10.187, 7.629, 23.965], [3.189, 6.19, 22.442], [3.477, 0.882, 20.12], [0.33, 2.896, 17.307], [1.921, 1.692, 15.944], [10.118, 0.912, 20.334], [6.688, 6.193, 22.44], [4.986, 2.062, 19.102], [10.193, 2.376, 23.959], [8.988, 8.074, 16.178], [8.439, 8.781, 23.537], [0.16, 8.836, 19.82], [8.444, 4.785, 21.96], [1.443, 2.061, 22.14], [1.434, 10.032, 21.952], [1.423, 1.942, 18.642], [6.691, 10.073, 23.908], [2.796, 8.928, 19.662], [4.944, 10.034, 21.953], [10.194, 4.819, 23.917], [9.615, 9.994, 17.043], [3.189, 2.373, 23.966], [4.133, 6.255, 17.605], [3.74, 3.062, 14.655], [4.934, 4.783, 21.96], [4.938, 3.526, 23.541], [7.829, 5.002, 16.434], [6.689, 4.82, 23.91], [7.58, 3.904, 14.821], [2.265, 6.16, 16.283], [1.432, 7.274, 19.763], [3.149, 6.26, 20.333], [8.438, 7.31, 22.148], [10.191, 0.942, 22.433], [6.689, 2.379, 23.962], [1.439, 8.776, 23.537], [6.689, 0.944, 22.434], [3.191, 7.627, 23.968], [10.188, 10.071, 23.908], [8.44, 2.06, 22.146], [6.806, 5.961, 20.307], [0.726, 3.035, 13.246], [1.442, 3.525, 23.538], [1.439, 4.781, 21.957], [5.824, 4.621, 14.202], [5.937, 0.768, 16.442], [5.619, 1.729, 12.104], [8.646, 5.186, 13.814], [7.638, 10.173, 15.986], [9.445, 1.364, 17.716], [9.969, 4.463, 18.166], [8.061, 3.167, 19.645], [6.274, 1.985, 14.916], [0.095, 10.499, 15.228], [9.432, 6.075, 16.85], [8.376, 9.702, 18.695], [7.564, 1.418, 11.858], [4.414, 10.563, 15.294], [4.644, 1.336, 13.725], [3.387, 5.665, 14.691], [10.233, 4.706, 12.832], [2.076, 10.155, 15.766], [10.08, 1.651, 14.085], [9.398, 0.239, 12.789], [8.816, 8.207, 19.929], [2.249, 4.056, 16.762], [2.938, 8.226, 16.158]]}, "run_times": ["melt and quench of 2 cells with the learned potential PET-MAD, 64 runs (167 atoms): 2,119 to 5,516 s each on 4 vCPUs (AMD EPYC, Intel Xeon).", "r²SCAN relaxation, 127 runs (167 atoms): 116 to 1,240 s each on 16 vCPUs (AMD EPYC, Intel Xeon).", "HSE06 single point, 4 runs (167 atoms): 439 to 842 s each on 16 vCPUs (AMD EPYC, Intel Xeon)."]}